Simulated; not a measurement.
{"material": "amorphous Si₀.₈Sm₀.₂O₁.₉ on 4H-SiC", "family": "amorphous insulators on GaN and silicon carbide", "design": {"channel": "4H-SiC", "host": "Si", "guest": "Sm", "share": 0.2, "nitrogen": 0}, "what": "one periodic stack of amorphous Si₀.₈Sm₀.₂O₁.₉ and 4H-SiC(0001), with two interfaces", "formula": "Sm8C120H24O88Si152", "method": "Quenched from the melt with the learned potential PET-MAD, and partly relaxed in r²SCAN (our DFT code) with the channel's inner planes held. The barriers use this stack's line-up, HSE06 edges for the channel, and dielectric-dependent PBE0 edges for the vibrating glass. The channel is two mirrored halves, whose backs are capped with hydrogen and face each other across a gap.", "check_against_measurements": {"summary": "Barriers for holes were compared with 18 photoemission values from three groups, mostly of simple oxides on GaN. A change of insulator within one group's values was 0.63 eV off, against 1.03 eV for predicting no change, but among the metal oxides alone it was hardly better than predicting no change. Barriers for electrons failed the same check (1.6 eV off, no better than no change), and oxynitrides, the interface's own dipole and the other properties are unchecked.", "properties": {"barrier for holes": {"bar": "missed, with an error in a change of 0.63 eV, where 0.5 was allowed and predicting no change gives 1.03", "least_change_taken_as_resolved": "0.65 eV"}}, "failed": {"barrier for electrons": "an error in a change of 1.63 eV, against a bar of 0.50 and 1.60 for predicting no change"}}, "known_limit": "Against 12 measured cases on GaN and SiC, ten of this method's conduction edges were within about 0.8 eV, as often high as low. MgO's was about 3 eV too low, and that of an oxide of Al and Ti 1.5 eV too high. So a change in the barrier for electrons between insulators was no better than predicting none. Where our DFT code holds a lanthanide's 4f shell in the core, it uses pslibrary's PAW files with an added f projector. That projector was set by agreement with VASP, so a repeat in VASP isn't wholly independent.", "caveats": ["The learned potential treated Sm as Y. DFT has Sm with its 4f shell in the core, so the edges leave out any 4f levels.", "By our own rule, a cell is partly crystallised if its cations' strongest Bragg peak is over half a perfect crystal's. Glassy ones have 0.15 to 0.4 of it, and some lie between.", "The hybrid's gaps of these glasses can miss those of real films by about 2 eV either way. Silica's is 9.9 eV against a measured 8.9 (Afanas'ev and Stesmans, 2000), and MgO's barriers on GaN are 2.3 eV for holes and 0.1 for electrons, against a measured 1.2 and 2.8 (Supardan and colleagues, 2019)."], "against_photoemission": "This very pair wasn't compared. In the check's SiO₂ on 4H-SiC, the insulator's conduction edge over the channel's valence edge is 0.13 eV above one group's measured value, and the barrier for holes is 0.88 eV above one group's measured value. This design may miss by another amount.", "quench_ps": 13.8, "partly_crystallised": false, "strongest_bragg_peak_of_the_cations": 0.174, "barriers_ev": {"electrons": 2.299, "holes": 2.752}, "r2scan_gap_at_one_k_point_ev": 3.109, "largest_force_left_ev_angstrom": 0.102, "structure_from_learned_potential": {"lattice_angstrom": [[9.228, 5.328, 0.0], [-9.228, 5.328, 0.0], [0.0, 0.0, 46.857]], "sites_fractional": [["Si", 0.0009, 0.5023, 0.5835], ["Si", 0.1588, 0.8364, 0.5865], ["Si", 0.0011, 0.0044, 0.5835], ["Si", 0.1725, 0.342, 0.5854], ["Si", 0.3374, 0.6743, 0.586], ["Si", 0.3371, 0.1703, 0.5853], ["Si", 0.5033, 0.5053, 0.5859], ["Si", 0.6713, 0.8359, 0.5843], ["Si", 0.5004, 0.9971, 0.5862], ["Si", 0.6681, 0.3354, 0.5839], ["Si", 0.8303, 0.6655, 0.5814], ["Si", 0.8364, 0.1685, 0.587], ["C", 0.168, 0.672, 0.5729], ["C", 0.3325, 0.9995, 0.5731], ["C", 0.1708, 0.1724, 0.572], ["C", 0.3368, 0.5071, 0.5721], ["C", 0.5025, 0.8355, 0.5713], ["C", 0.5016, 0.3362, 0.5718], ["C", 0.6666, 0.6682, 0.5701], ["C", 0.8358, 0.0055, 0.5713], ["C", 0.6671, 0.166, 0.5732], ["C", 0.8343, 0.5, 0.5694], ["C", 0.9977, 0.8352, 0.5705], ["C", 0.0014, 0.3348, 0.5723], ["Si", 0.1672, 0.6681, 0.5316], ["Si", 0.333, 0.9995, 0.5318], ["Si", 0.1678, 0.1682, 0.5313], ["Si", 0.3342, 0.5017, 0.5316], ["Si", 0.5001, 0.8334, 0.5313], ["Si", 0.5001, 0.3339, 0.5313], ["Si", 0.6661, 0.6667, 0.5306], ["Si", 0.8336, 0.0013, 0.5311], ["Si", 0.6667, 0.1659, 0.5318], ["Si", 0.8332, 0.4996, 0.5301], ["Si", 0.9998, 0.8337, 0.5306], ["Si", 0.9999, 0.333, 0.5315], ["C", 0.1667, 0.5, 0.5178], ["C", 0.3333, 0.8333, 0.5178], ["C", 0.1667, 1.0, 0.5178], ["C", 0.3333, 0.3333, 0.5178], ["C", 0.5, 0.6667, 0.5178], ["C", 0.5, 0.1667, 0.5178], ["C", 0.6667, 0.5, 0.5178], ["C", 0.8333, 0.8333, 0.5178], ["C", 0.6667, 1.0, 0.5178], ["C", 0.8333, 0.3333, 0.5178], ["C", 0.0, 0.6667, 0.5178], ["C", 0.0, 0.1667, 0.5178], ["Si", 0.1667, 0.5, 0.4774], ["Si", 0.3333, 0.8333, 0.4774], ["Si", 0.1667, 1.0, 0.4774], ["Si", 0.3333, 0.3333, 0.4774], ["Si", 0.5, 0.6667, 0.4774], ["Si", 0.5, 0.1667, 0.4774], ["Si", 0.6667, 0.5, 0.4774], ["Si", 0.8333, 0.8333, 0.4774], ["Si", 0.6667, 1.0, 0.4774], ["Si", 0.8333, 0.3333, 0.4774], ["Si", 0.0, 0.6667, 0.4774], ["Si", 0.0, 0.1667, 0.4774], ["C", 0.1667, 0.6667, 0.4639], ["C", 0.3333, 0.0, 0.4639], ["C", 0.1667, 0.1667, 0.4639], ["C", 0.3333, 0.5, 0.4639], ["C", 0.5, 0.8333, 0.4639], ["C", 0.5, 0.3333, 0.4639], ["C", 0.6667, 0.6667, 0.4639], ["C", 0.8333, 0.0, 0.4639], ["C", 0.6667, 0.1667, 0.4639], ["C", 0.8333, 0.5, 0.4639], ["C", 0.0, 0.8333, 0.4639], ["C", 0.0, 0.3333, 0.4639], ["Si", 0.1667, 0.6667, 0.4236], ["Si", 0.3333, 0.0, 0.4236], ["Si", 0.1667, 0.1667, 0.4236], ["Si", 0.3333, 0.5, 0.4236], ["Si", 0.5, 0.8333, 0.4236], ["Si", 0.5, 0.3333, 0.4236], ["Si", 0.6667, 0.6667, 0.4236], ["Si", 0.8333, 0.0, 0.4236], ["Si", 0.6667, 0.1667, 0.4236], ["Si", 0.8333, 0.5, 0.4236], ["Si", 0.0, 0.8333, 0.4236], ["Si", 0.0, 0.3333, 0.4236], ["C", 1.0, 0.5, 0.4103], ["C", 0.1667, 0.8333, 0.4103], ["C", 0.0, 0.0, 0.4103], ["C", 0.1667, 0.3333, 0.4103], ["C", 0.3333, 0.6667, 0.4103], ["C", 0.3333, 0.1667, 0.4103], ["C", 0.5, 0.5, 0.4103], ["C", 0.6667, 0.8333, 0.4103], ["C", 0.5, 1.0, 0.4103], ["C", 0.6667, 0.3333, 0.4103], ["C", 0.8333, 0.6667, 0.4103], ["C", 0.8333, 0.1667, 0.4103], ["Si", 1.0, 0.5, 0.3699], ["Si", 0.1667, 0.8333, 0.3699], ["Si", 0.0, 0.0, 0.3699], ["Si", 0.1667, 0.3333, 0.3699], ["Si", 0.3333, 0.6667, 0.3699], ["Si", 0.3333, 0.1667, 0.3699], ["Si", 0.5, 0.5, 0.3699], ["Si", 0.6667, 0.8333, 0.3699], ["Si", 0.5, 1.0, 0.3699], ["Si", 0.6667, 0.3333, 0.3699], ["Si", 0.8333, 0.6667, 0.3699], ["Si", 0.8333, 0.1667, 0.3699], ["C", 0.1667, 0.6667, 0.3564], ["C", 0.3333, 0.0, 0.3564], ["C", 0.1667, 0.1667, 0.3564], ["C", 0.3333, 0.5, 0.3564], ["C", 0.5, 0.8333, 0.3564], ["C", 0.5, 0.3333, 0.3564], ["C", 0.6667, 0.6667, 0.3564], ["C", 0.8333, 0.0, 0.3564], ["C", 0.6667, 0.1667, 0.3564], ["C", 0.8333, 0.5, 0.3564], ["C", 0.0, 0.8333, 0.3564], ["C", 0.0, 0.3333, 0.3564], ["H", 0.1667, 0.6667, 0.3336], ["H", 0.3333, 0.0, 0.3336], ["H", 0.1667, 0.1667, 0.3336], ["H", 0.3333, 0.5, 0.3336], ["H", 0.5, 0.8333, 0.3336], ["H", 0.5, 0.3333, 0.3336], ["H", 0.6667, 0.6667, 0.3336], ["H", 0.8333, 0.0, 0.3336], ["H", 0.6667, 0.1667, 0.3336], ["H", 0.8333, 0.5, 0.3336], ["H", 0.0, 0.8333, 0.3336], ["H", 0.0, 0.3333, 0.3336], ["Si", 0.9966, 0.4976, 0.9995], ["Si", 0.1677, 0.8373, 0.0014], ["Si", 0.0027, 0.0061, 0.9995], ["Si", 0.1662, 0.3342, 0.0011], ["Si", 0.3309, 0.6631, 0.9987], ["Si", 0.3315, 0.1652, 0.0002], ["Si", 0.4958, 0.5005, 1.0], ["Si", 0.6672, 0.8366, 0.9992], ["Si", 0.4933, 0.0024, 0.0002], ["Si", 0.664, 0.3416, 0.9986], ["Si", 0.8417, 0.6753, 0.0006], ["Si", 0.8242, 0.1624, 0.999], ["C", 0.1648, 0.6656, 0.0122], ["C", 0.3317, 0.0017, 0.0154], ["C", 0.1673, 0.1689, 0.0136], ["C", 0.3321, 0.5016, 0.0146], ["C", 0.4976, 0.834, 0.0119], ["C", 0.4973, 0.335, 0.0129], ["C", 0.6673, 0.6682, 0.0117], ["C", 0.8331, 0.0015, 0.0131], ["C", 0.6628, 0.1712, 0.0122], ["C", 0.8331, 0.5029, 0.0129], ["C", 0.0029, 0.8406, 0.0143], ["C", 0.9949, 0.3299, 0.0124], ["Si", 0.1666, 0.6662, 0.0533], ["Si", 0.3332, 0.0005, 0.0545], ["Si", 0.1668, 0.1668, 0.0539], ["Si", 0.3333, 0.5004, 0.0542], ["Si", 0.4993, 0.8332, 0.0531], ["Si", 0.4995, 0.3334, 0.0535], ["Si", 0.6667, 0.667, 0.0532], ["Si", 0.8335, 0.0004, 0.0535], ["Si", 0.6659, 0.1679, 0.0532], ["Si", 0.8332, 0.5002, 0.0536], ["Si", 0.0007, 0.8351, 0.0541], ["Si", 0.9987, 0.3324, 0.0534], ["C", 0.1667, 0.5, 0.0671], ["C", 0.3333, 0.8333, 0.0671], ["C", 0.1667, 1.0, 0.0671], ["C", 0.3333, 0.3333, 0.0671], ["C", 0.5, 0.6667, 0.0671], ["C", 0.5, 0.1667, 0.0671], ["C", 0.6667, 0.5, 0.0671], ["C", 0.8333, 0.8333, 0.0671], ["C", 0.6667, 1.0, 0.0671], ["C", 0.8333, 0.3333, 0.0671], ["C", 0.0, 0.6667, 0.0671], ["C", 0.0, 0.1667, 0.0671], ["Si", 0.1667, 0.5, 0.1075], ["Si", 0.3333, 0.8333, 0.1075], ["Si", 0.1667, 1.0, 0.1075], ["Si", 0.3333, 0.3333, 0.1075], ["Si", 0.5, 0.6667, 0.1075], ["Si", 0.5, 0.1667, 0.1075], ["Si", 0.6667, 0.5, 0.1075], ["Si", 0.8333, 0.8333, 0.1075], ["Si", 0.6667, 1.0, 0.1075], ["Si", 0.8333, 0.3333, 0.1075], ["Si", 0.0, 0.6667, 0.1075], ["Si", 0.0, 0.1667, 0.1075], ["C", 0.1667, 0.6667, 0.1209], ["C", 0.3333, 0.0, 0.1209], ["C", 0.1667, 0.1667, 0.1209], ["C", 0.3333, 0.5, 0.1209], ["C", 0.5, 0.8333, 0.1209], ["C", 0.5, 0.3333, 0.1209], ["C", 0.6667, 0.6667, 0.1209], ["C", 0.8333, 0.0, 0.1209], ["C", 0.6667, 0.1667, 0.1209], ["C", 0.8333, 0.5, 0.1209], ["C", 0.0, 0.8333, 0.1209], ["C", 0.0, 0.3333, 0.1209], ["Si", 0.1667, 0.6667, 0.1612], ["Si", 0.3333, 0.0, 0.1612], ["Si", 0.1667, 0.1667, 0.1612], ["Si", 0.3333, 0.5, 0.1612], ["Si", 0.5, 0.8333, 0.1612], ["Si", 0.5, 0.3333, 0.1612], ["Si", 0.6667, 0.6667, 0.1612], ["Si", 0.8333, 0.0, 0.1612], ["Si", 0.6667, 0.1667, 0.1612], ["Si", 0.8333, 0.5, 0.1612], ["Si", 0.0, 0.8333, 0.1612], ["Si", 0.0, 0.3333, 0.1612], ["C", 1.0, 0.5, 0.1745], ["C", 0.1667, 0.8333, 0.1745], ["C", 0.0, 0.0, 0.1745], ["C", 0.1667, 0.3333, 0.1745], ["C", 0.3333, 0.6667, 0.1745], ["C", 0.3333, 0.1667, 0.1745], ["C", 0.5, 0.5, 0.1745], ["C", 0.6667, 0.8333, 0.1745], ["C", 0.5, 1.0, 0.1745], ["C", 0.6667, 0.3333, 0.1745], ["C", 0.8333, 0.6667, 0.1745], ["C", 0.8333, 0.1667, 0.1745], ["Si", 1.0, 0.5, 0.2149], ["Si", 0.1667, 0.8333, 0.2149], ["Si", 0.0, 0.0, 0.2149], ["Si", 0.1667, 0.3333, 0.2149], ["Si", 0.3333, 0.6667, 0.2149], ["Si", 0.3333, 0.1667, 0.2149], ["Si", 0.5, 0.5, 0.2149], ["Si", 0.6667, 0.8333, 0.2149], ["Si", 0.5, 1.0, 0.2149], ["Si", 0.6667, 0.3333, 0.2149], ["Si", 0.8333, 0.6667, 0.2149], ["Si", 0.8333, 0.1667, 0.2149], ["C", 0.1667, 0.6667, 0.2284], ["C", 0.3333, 0.0, 0.2284], ["C", 0.1667, 0.1667, 0.2284], ["C", 0.3333, 0.5, 0.2284], ["C", 0.5, 0.8333, 0.2284], ["C", 0.5, 0.3333, 0.2284], ["C", 0.6667, 0.6667, 0.2284], ["C", 0.8333, 0.0, 0.2284], ["C", 0.6667, 0.1667, 0.2284], ["C", 0.8333, 0.5, 0.2284], ["C", 0.0, 0.8333, 0.2284], ["C", 0.0, 0.3333, 0.2284], ["H", 0.1667, 0.6667, 0.2512], ["H", 0.3333, 0.0, 0.2512], ["H", 0.1667, 0.1667, 0.2512], ["H", 0.3333, 0.5, 0.2512], ["H", 0.5, 0.8333, 0.2512], ["H", 0.5, 0.3333, 0.2512], ["H", 0.6667, 0.6667, 0.2512], ["H", 0.8333, 0.0, 0.2512], ["H", 0.6667, 0.1667, 0.2512], ["H", 0.8333, 0.5, 0.2512], ["H", 0.0, 0.8333, 0.2512], ["H", 0.0, 0.3333, 0.2512], ["Si", 0.2949, 0.8679, 0.7471], ["O", 0.7249, 0.4469, 0.7854], ["O", 0.4334, 0.161, 0.6745], ["Si", 0.5338, 0.6674, 0.8611], ["O", 0.2718, 0.3498, 0.7374], ["O", 0.0448, 0.2407, 0.6643], ["O", 0.7113, 0.1075, 0.8779], ["O", 0.498, 0.9783, 0.6214], ["O", 0.616, 0.8168, 0.8784], ["Sm", 0.2183, 0.5119, 0.718], ["O", 0.2936, 0.9755, 0.9183], ["O", 0.1072, 0.1877, 0.7783], ["Sm", 0.1884, 0.0946, 0.7432], ["Si", 0.2707, 0.9687, 0.8086], ["Sm", 0.9601, 0.5468, 0.754], ["Si", 0.5844, 0.9494, 0.8874], ["O", 0.5397, 0.343, 0.911], ["O", 0.6928, 0.3564, 0.6188], ["O", 0.5215, 0.4162, 0.723], ["Si", 0.2328, 0.4556, 0.8437], ["Si", 0.5372, 0.8106, 0.745], ["O", 0.4679, 0.0034, 0.9657], ["Sm", 0.886, 0.8902, 0.7068], ["O", 0.5498, 0.6921, 0.8267], ["O", 0.9833, 0.8727, 0.9186], ["O", 0.8528, 0.0213, 0.9225], ["O", 0.4312, 0.6586, 0.732], ["O", 0.6037, 0.3334, 0.8565], ["O", 0.1275, 0.8423, 0.6213], ["O", 0.6598, 0.3693, 0.9639], ["O", 0.5659, 0.0433, 0.6951], ["O", 0.2397, 0.93, 0.7738], ["O", 0.8274, 0.288, 0.6716], ["Si", 0.2225, 0.3159, 0.8957], ["O", 0.0154, 0.0233, 0.9646], ["O", 0.1837, 0.3652, 0.6196], ["O", 0.0076, 0.6122, 0.7973], ["O", 0.1954, 0.8216, 0.8296], ["O", 0.823, 0.641, 0.6168], ["Si", 0.4223, 0.836, 0.6427], ["O", 0.8477, 0.1431, 0.779], ["O", 0.3131, 0.4495, 0.9181], ["O", 0.7612, 0.4338, 0.7127], ["O", 0.1842, 0.8562, 0.9669], ["O", 0.4381, 0.0541, 0.8145], ["O", 0.3246, 0.6306, 0.9636], ["O", 0.3186, 0.3187, 0.6625], ["Si", 0.0879, 0.6365, 0.8269], ["O", 0.7026, 0.6538, 0.6947], ["Sm", 0.6162, 0.2629, 0.8147], ["Si", 0.3209, 0.1759, 0.6537], ["O", 0.0203, 0.5176, 0.7038], ["Si", 0.9886, 0.2119, 0.7578], ["O", 0.3149, 0.9766, 0.7189], ["O", 0.0466, 0.4199, 0.9111], ["O", 0.0268, 0.3757, 0.7513], ["O", 0.4209, 0.8911, 0.8766], ["O", 0.5149, 0.5161, 0.62], ["Si", 0.4237, 0.3827, 0.7519], ["O", 0.8063, 0.2406, 0.827], ["O", 0.4723, 0.4957, 0.965], ["O", 0.6816, 0.836, 0.6182], ["Sm", 0.2066, 0.8178, 0.8844], ["Si", 0.6351, 0.9452, 0.6883], ["O", 0.1694, 0.0319, 0.6625], ["O", 0.7668, 0.719, 0.7985], ["Si", 0.9112, 0.7143, 0.9333], ["O", 0.1284, 0.342, 0.8696], ["O", 0.6761, 0.8524, 0.9644], ["Si", 0.0485, 0.9152, 0.6408], ["Sm", 0.6659, 0.6807, 0.6483], ["Si", 0.9757, 0.485, 0.9307], ["Si", 0.0024, 0.028, 0.93], ["O", 0.3278, 0.1431, 0.9654], ["O", 0.7723, 0.6279, 0.746], ["O", 0.6239, 0.8184, 0.7733], ["O", 0.1659, 0.5343, 0.8249], ["O", 0.2514, 0.5146, 0.6719], ["O", 0.8414, 0.5297, 0.6629], ["O", 0.5358, 0.8169, 0.6651], ["Si", 0.8717, 0.4396, 0.6877], ["O", 0.0086, 0.0055, 0.618], ["O", 0.3582, 0.5785, 0.8634], ["O", 0.1898, 0.6991, 0.7427], ["O", 0.4614, 0.9072, 0.7518], ["O", 0.5876, 0.9548, 0.9226], ["O", 0.8832, 0.7038, 0.967], ["Si", 0.6785, 0.4216, 0.9309], ["O", 0.5221, 0.5176, 0.7739], ["O", 0.7435, 0.9543, 0.8201], ["O", 0.3478, 0.1709, 0.62], ["O", 0.9857, 0.4842, 0.9649], ["Si", 0.4031, 0.0106, 0.6887], ["O", 0.8436, 0.1706, 0.6223], ["Si", 0.6716, 0.7988, 0.8047], ["O", 0.1934, 0.0667, 0.8163], ["Si", 0.7201, 0.9918, 0.9435], ["O", 0.1265, 0.1641, 0.9126], ["O", 0.8044, 0.3874, 0.919], ["O", 0.5851, 0.5566, 0.8723], ["Si", 0.8366, 0.5028, 0.6295], ["O", 0.7933, 0.0288, 0.6734], ["O", 0.0217, 0.5998, 0.8591], ["Si", 0.5199, 0.3836, 0.878], ["Si", 0.3225, 0.9972, 0.9512], ["O", 0.332, 0.8738, 0.6663], ["O", 0.9802, 0.1127, 0.731], ["O", 0.9817, 0.5054, 0.6185], ["Si", 0.6846, 0.5334, 0.7171], ["O", 0.0368, 0.8816, 0.7303], ["O", 0.6639, 0.891, 0.7189], ["O", 0.9104, 0.8274, 0.6609], ["O", 0.3424, 0.6981, 0.6214], ["Si", 0.1502, 0.1913, 0.8118], ["Si", 0.3235, 0.4833, 0.9516], ["Si", 0.8797, 0.1856, 0.6563], ["O", 0.1822, 0.3461, 0.9663], ["Si", 0.2048, 0.3728, 0.6542], ["O", 0.3428, 0.3017, 0.8765], ["Si", 0.846, 0.1248, 0.8136], ["Si", 0.6947, 0.576, 0.7781], ["O", 0.3949, 0.2348, 0.7668], ["Sm", 0.8791, 0.324, 0.8748], ["O", 0.7915, 0.1363, 0.9644], ["O", 0.7494, 0.5937, 0.9235], ["O", 0.022, 0.6561, 0.9225], ["O", 0.9999, 0.1557, 0.8273], ["O", 0.2684, 0.3547, 0.8223]]}, "structure_after_r2scan": {"lattice_angstrom": [[9.228, 5.328, 0.0], [-9.228, 5.328, 0.0], [0.0, 0.0, 46.857]], "sites_fractional": [["Si", 0.0008, 0.5001, 0.5833], ["Si", 0.1585, 0.8335, 0.5863], ["Si", 0.9998, 0.0007, 0.5839], ["Si", 0.1722, 0.3387, 0.585], ["Si", 0.337, 0.6722, 0.5856], ["Si", 0.3364, 0.1666, 0.5856], ["Si", 0.5009, 0.5005, 0.585], ["Si", 0.6696, 0.834, 0.5843], ["Si", 0.5003, 0.9953, 0.5862], ["Si", 0.6675, 0.3334, 0.584], ["Si", 0.8302, 0.6634, 0.5814], ["Si", 0.8374, 0.1668, 0.5869], ["C", 0.1676, 0.6698, 0.5728], ["C", 0.3323, 0.9973, 0.5731], ["C", 0.1698, 0.1689, 0.5723], ["C", 0.3355, 0.5047, 0.5717], ["C", 0.5018, 0.834, 0.5711], ["C", 0.5004, 0.3323, 0.5716], ["C", 0.6661, 0.666, 0.5702], ["C", 0.8355, 0.0032, 0.5714], ["C", 0.6675, 0.1646, 0.5735], ["C", 0.8339, 0.4981, 0.5694], ["C", 0.9973, 0.833, 0.5705], ["C", 0.0018, 0.3331, 0.5721], ["Si", 0.1672, 0.6678, 0.5316], ["Si", 0.333, 0.999, 0.5319], ["Si", 0.1675, 0.1674, 0.5315], ["Si", 0.334, 0.5015, 0.5314], ["Si", 0.5001, 0.8332, 0.5312], ["Si", 0.4999, 0.333, 0.5313], ["Si", 0.6661, 0.6665, 0.5307], ["Si", 0.8337, 0.001, 0.5313], ["Si", 0.6667, 0.1656, 0.5319], ["Si", 0.8331, 0.4993, 0.5301], ["Si", 0.9997, 0.8334, 0.5307], ["Si", 1.0, 0.3327, 0.5314], ["C", 0.1667, 0.5, 0.5178], ["C", 0.3333, 0.8333, 0.5178], ["C", 0.1667, 1.0, 0.5178], ["C", 0.3333, 0.3333, 0.5178], ["C", 0.5, 0.6667, 0.5178], ["C", 0.5, 0.1667, 0.5178], ["C", 0.6667, 0.5, 0.5178], ["C", 0.8333, 0.8333, 0.5178], ["C", 0.6667, 1.0, 0.5178], ["C", 0.8333, 0.3333, 0.5178], ["C", 0.0, 0.6667, 0.5178], ["C", 0.0, 0.1667, 0.5178], ["Si", 0.1667, 0.5, 0.4774], ["Si", 0.3333, 0.8333, 0.4774], ["Si", 0.1667, 1.0, 0.4774], ["Si", 0.3333, 0.3333, 0.4774], ["Si", 0.5, 0.6667, 0.4774], ["Si", 0.5, 0.1667, 0.4774], ["Si", 0.6667, 0.5, 0.4774], ["Si", 0.8333, 0.8333, 0.4774], ["Si", 0.6667, 1.0, 0.4774], ["Si", 0.8333, 0.3333, 0.4774], ["Si", 0.0, 0.6667, 0.4774], ["Si", 0.0, 0.1667, 0.4774], ["C", 0.1667, 0.6667, 0.4639], ["C", 0.3333, 0.0, 0.4639], ["C", 0.1667, 0.1667, 0.4639], ["C", 0.3333, 0.5, 0.4639], ["C", 0.5, 0.8333, 0.4639], ["C", 0.5, 0.3333, 0.4639], ["C", 0.6667, 0.6667, 0.4639], ["C", 0.8333, 0.0, 0.4639], ["C", 0.6667, 0.1667, 0.4639], ["C", 0.8333, 0.5, 0.4639], ["C", 0.0, 0.8333, 0.4639], ["C", 0.0, 0.3333, 0.4639], ["Si", 0.1667, 0.6667, 0.4236], ["Si", 0.3333, 0.0, 0.4236], ["Si", 0.1667, 0.1667, 0.4236], ["Si", 0.3333, 0.5, 0.4236], ["Si", 0.5, 0.8333, 0.4236], ["Si", 0.5, 0.3333, 0.4236], ["Si", 0.6667, 0.6667, 0.4236], ["Si", 0.8333, 0.0, 0.4236], ["Si", 0.6667, 0.1667, 0.4236], ["Si", 0.8333, 0.5, 0.4236], ["Si", 0.0, 0.8333, 0.4236], ["Si", 0.0, 0.3333, 0.4236], ["C", 1.0, 0.5, 0.4103], ["C", 0.1667, 0.8333, 0.4103], ["C", 0.0, 0.0, 0.4103], ["C", 0.1667, 0.3333, 0.4103], ["C", 0.3333, 0.6667, 0.4103], ["C", 0.3333, 0.1667, 0.4103], ["C", 0.5, 0.5, 0.4103], ["C", 0.6667, 0.8333, 0.4103], ["C", 0.5, 1.0, 0.4103], ["C", 0.6667, 0.3333, 0.4103], ["C", 0.8333, 0.6667, 0.4103], ["C", 0.8333, 0.1667, 0.4103], ["Si", 1.0, 0.5, 0.3699], ["Si", 0.1667, 0.8333, 0.3699], ["Si", 0.0, 0.0, 0.3699], ["Si", 0.1667, 0.3333, 0.3699], ["Si", 0.3333, 0.6667, 0.3699], ["Si", 0.3333, 0.1667, 0.3699], ["Si", 0.5, 0.5, 0.3699], ["Si", 0.6667, 0.8333, 0.3699], ["Si", 0.5, 1.0, 0.3699], ["Si", 0.6667, 0.3333, 0.3699], ["Si", 0.8333, 0.6667, 0.3699], ["Si", 0.8333, 0.1667, 0.3699], ["C", 0.1667, 0.6667, 0.3564], ["C", 0.3333, 0.0, 0.3564], ["C", 0.1667, 0.1667, 0.3564], ["C", 0.3333, 0.5, 0.3564], ["C", 0.5, 0.8333, 0.3564], ["C", 0.5, 0.3333, 0.3564], ["C", 0.6667, 0.6667, 0.3564], ["C", 0.8333, 0.0, 0.3564], ["C", 0.6667, 0.1667, 0.3564], ["C", 0.8333, 0.5, 0.3564], ["C", 0.0, 0.8333, 0.3564], ["C", 0.0, 0.3333, 0.3564], ["H", 0.1667, 0.6667, 0.3336], ["H", 0.3333, 0.0, 0.3336], ["H", 0.1667, 0.1667, 0.3336], ["H", 0.3333, 0.5, 0.3336], ["H", 0.5, 0.8333, 0.3336], ["H", 0.5, 0.3333, 0.3336], ["H", 0.6667, 0.6667, 0.3336], ["H", 0.8333, 0.0, 0.3336], ["H", 0.6667, 0.1667, 0.3336], ["H", 0.8333, 0.5, 0.3336], ["H", 0.0, 0.8333, 0.3336], ["H", 0.0, 0.3333, 0.3336], ["Si", 0.9967, 0.4955, 0.9999], ["Si", 0.1673, 0.8347, 0.0014], ["Si", 0.0019, 0.0027, 0.0001], ["Si", 0.1656, 0.3315, 0.0012], ["Si", 0.331, 0.6604, 0.9986], ["Si", 0.3314, 0.1629, 0.0003], ["Si", 0.4959, 0.4978, 0.0003], ["Si", 0.6676, 0.8339, 0.9996], ["Si", 0.4934, 0.9997, 0.0002], ["Si", 0.6639, 0.3378, 0.999], ["Si", 0.8402, 0.6718, 0.0009], ["Si", 0.8234, 0.1595, 0.9992], ["C", 0.1652, 0.6637, 0.0122], ["C", 0.3316, 0.9993, 0.0154], ["C", 0.167, 0.1666, 0.0136], ["C", 0.3318, 0.4991, 0.0146], ["C", 0.4978, 0.8317, 0.0118], ["C", 0.4974, 0.3325, 0.013], ["C", 0.6669, 0.6658, 0.012], ["C", 0.833, 0.9994, 0.0134], ["C", 0.6627, 0.1686, 0.0124], ["C", 0.8329, 0.5004, 0.0131], ["C", 0.0022, 0.8374, 0.0144], ["C", 0.9947, 0.3277, 0.0124], ["Si", 0.1667, 0.6659, 0.0533], ["Si", 0.3331, 0.0001, 0.0545], ["Si", 0.1669, 0.1664, 0.0538], ["Si", 0.3332, 0.5001, 0.0541], ["Si", 0.4991, 0.8326, 0.053], ["Si", 0.4993, 0.3328, 0.0535], ["Si", 0.6666, 0.6665, 0.0533], ["Si", 0.8335, 0.0, 0.0536], ["Si", 0.6658, 0.1674, 0.0532], ["Si", 0.8331, 0.4998, 0.0536], ["Si", 0.0007, 0.8347, 0.0541], ["Si", 0.9985, 0.3317, 0.0533], ["C", 0.1667, 0.5, 0.0671], ["C", 0.3333, 0.8333, 0.0671], ["C", 0.1667, 1.0, 0.0671], ["C", 0.3333, 0.3333, 0.0671], ["C", 0.5, 0.6667, 0.0671], ["C", 0.5, 0.1667, 0.0671], ["C", 0.6667, 0.5, 0.0671], ["C", 0.8333, 0.8333, 0.0671], ["C", 0.6667, 1.0, 0.0671], ["C", 0.8333, 0.3333, 0.0671], ["C", 0.0, 0.6667, 0.0671], ["C", 0.0, 0.1667, 0.0671], ["Si", 0.1667, 0.5, 0.1075], ["Si", 0.3333, 0.8333, 0.1075], ["Si", 0.1667, 1.0, 0.1075], ["Si", 0.3333, 0.3333, 0.1075], ["Si", 0.5, 0.6667, 0.1075], ["Si", 0.5, 0.1667, 0.1075], ["Si", 0.6667, 0.5, 0.1075], ["Si", 0.8333, 0.8333, 0.1075], ["Si", 0.6667, 1.0, 0.1075], ["Si", 0.8333, 0.3333, 0.1075], ["Si", 0.0, 0.6667, 0.1075], ["Si", 0.0, 0.1667, 0.1075], ["C", 0.1667, 0.6667, 0.1209], ["C", 0.3333, 0.0, 0.1209], ["C", 0.1667, 0.1667, 0.1209], ["C", 0.3333, 0.5, 0.1209], ["C", 0.5, 0.8333, 0.1209], ["C", 0.5, 0.3333, 0.1209], ["C", 0.6667, 0.6667, 0.1209], ["C", 0.8333, 0.0, 0.1209], ["C", 0.6667, 0.1667, 0.1209], ["C", 0.8333, 0.5, 0.1209], ["C", 0.0, 0.8333, 0.1209], ["C", 0.0, 0.3333, 0.1209], ["Si", 0.1667, 0.6667, 0.1612], ["Si", 0.3333, 0.0, 0.1612], ["Si", 0.1667, 0.1667, 0.1612], ["Si", 0.3333, 0.5, 0.1612], ["Si", 0.5, 0.8333, 0.1612], ["Si", 0.5, 0.3333, 0.1612], ["Si", 0.6667, 0.6667, 0.1612], ["Si", 0.8333, 0.0, 0.1612], ["Si", 0.6667, 0.1667, 0.1612], ["Si", 0.8333, 0.5, 0.1612], ["Si", 0.0, 0.8333, 0.1612], ["Si", 0.0, 0.3333, 0.1612], ["C", 1.0, 0.5, 0.1745], ["C", 0.1667, 0.8333, 0.1745], ["C", 0.0, 0.0, 0.1745], ["C", 0.1667, 0.3333, 0.1745], ["C", 0.3333, 0.6667, 0.1745], ["C", 0.3333, 0.1667, 0.1745], ["C", 0.5, 0.5, 0.1745], ["C", 0.6667, 0.8333, 0.1745], ["C", 0.5, 1.0, 0.1745], ["C", 0.6667, 0.3333, 0.1745], ["C", 0.8333, 0.6667, 0.1745], ["C", 0.8333, 0.1667, 0.1745], ["Si", 1.0, 0.5, 0.2149], ["Si", 0.1667, 0.8333, 0.2149], ["Si", 0.0, 0.0, 0.2149], ["Si", 0.1667, 0.3333, 0.2149], ["Si", 0.3333, 0.6667, 0.2149], ["Si", 0.3333, 0.1667, 0.2149], ["Si", 0.5, 0.5, 0.2149], ["Si", 0.6667, 0.8333, 0.2149], ["Si", 0.5, 1.0, 0.2149], ["Si", 0.6667, 0.3333, 0.2149], ["Si", 0.8333, 0.6667, 0.2149], ["Si", 0.8333, 0.1667, 0.2149], ["C", 0.1667, 0.6667, 0.2284], ["C", 0.3333, 0.0, 0.2284], ["C", 0.1667, 0.1667, 0.2284], ["C", 0.3333, 0.5, 0.2284], ["C", 0.5, 0.8333, 0.2284], ["C", 0.5, 0.3333, 0.2284], ["C", 0.6667, 0.6667, 0.2284], ["C", 0.8333, 0.0, 0.2284], ["C", 0.6667, 0.1667, 0.2284], ["C", 0.8333, 0.5, 0.2284], ["C", 0.0, 0.8333, 0.2284], ["C", 0.0, 0.3333, 0.2284], ["H", 0.1667, 0.6667, 0.2512], ["H", 0.3333, 0.0, 0.2512], ["H", 0.1667, 0.1667, 0.2512], ["H", 0.3333, 0.5, 0.2512], ["H", 0.5, 0.8333, 0.2512], ["H", 0.5, 0.3333, 0.2512], ["H", 0.6667, 0.6667, 0.2512], ["H", 0.8333, 0.0, 0.2512], ["H", 0.6667, 0.1667, 0.2512], ["H", 0.8333, 0.5, 0.2512], ["H", 0.0, 0.8333, 0.2512], ["H", 0.0, 0.3333, 0.2512], ["Si", 0.3105, 0.8482, 0.7476], ["O", 0.7361, 0.4371, 0.7823], ["O", 0.4294, 0.1476, 0.6756], ["Si", 0.5355, 0.6474, 0.8612], ["O", 0.2786, 0.3201, 0.7396], ["O", 0.0519, 0.25, 0.6653], ["O", 0.7089, 0.0846, 0.877], ["O", 0.498, 0.9759, 0.6216], ["O", 0.6169, 0.7951, 0.879], ["Sm", 0.2273, 0.4879, 0.7174], ["O", 0.2963, 0.9721, 0.9183], ["O", 0.1103, 0.1705, 0.7796], ["Sm", 0.19, 0.0602, 0.7463], ["Si", 0.2702, 0.9401, 0.8101], ["Sm", 0.9713, 0.5579, 0.751], ["Si", 0.5847, 0.9284, 0.8874], ["O", 0.5454, 0.3243, 0.9108], ["O", 0.6921, 0.3552, 0.619], ["O", 0.5254, 0.3739, 0.7271], ["Si", 0.2329, 0.4319, 0.8446], ["Si", 0.55, 0.7921, 0.7445], ["O", 0.4683, 0.9993, 0.9657], ["Sm", 0.8828, 0.8476, 0.7095], ["O", 0.5527, 0.6724, 0.8267], ["O", 0.9752, 0.8623, 0.9191], ["O", 0.8561, 0.0219, 0.9231], ["O", 0.4486, 0.6371, 0.7324], ["O", 0.6004, 0.3116, 0.8557], ["O", 0.1261, 0.8354, 0.6212], ["O", 0.6596, 0.3601, 0.9643], ["O", 0.5718, 0.036, 0.696], ["O", 0.2506, 0.9017, 0.775], ["O", 0.8259, 0.2799, 0.6713], ["Si", 0.2282, 0.3016, 0.8968], ["O", 0.0137, 0.0161, 0.9652], ["O", 0.1846, 0.3568, 0.6193], ["O", 0.016, 0.5949, 0.7965], ["O", 0.1909, 0.7942, 0.8308], ["O", 0.8227, 0.6381, 0.6168], ["Si", 0.4254, 0.8327, 0.6424], ["O", 0.8511, 0.1184, 0.779], ["O", 0.3185, 0.4386, 0.9184], ["O", 0.7732, 0.4288, 0.7129], ["O", 0.1844, 0.8535, 0.9668], ["O", 0.4355, 0.024, 0.8173], ["O", 0.3255, 0.626, 0.9634], ["O", 0.3183, 0.3064, 0.6628], ["Si", 0.0831, 0.6094, 0.827], ["O", 0.6822, 0.6168, 0.6943], ["Sm", 0.6116, 0.2431, 0.8122], ["Si", 0.3182, 0.1622, 0.6541], ["O", 0.0312, 0.5102, 0.7019], ["Si", 0.9918, 0.1887, 0.7578], ["O", 0.3223, 0.9588, 0.7203], ["O", 0.0628, 0.4299, 0.9113], ["O", 0.0273, 0.348, 0.7489], ["O", 0.4198, 0.8655, 0.8772], ["O", 0.5048, 0.5012, 0.6191], ["Si", 0.4268, 0.3543, 0.7554], ["O", 0.8083, 0.2216, 0.8259], ["O", 0.4727, 0.4909, 0.9654], ["O", 0.6747, 0.8332, 0.6181], ["Sm", 0.2034, 0.8004, 0.8854], ["Si", 0.6446, 0.9417, 0.6882], ["O", 0.1651, 0.0203, 0.6629], ["O", 0.7723, 0.7008, 0.7992], ["Si", 0.9053, 0.7043, 0.9337], ["O", 0.1305, 0.3223, 0.871], ["O", 0.6794, 0.8474, 0.9648], ["Si", 0.044, 0.9037, 0.6409], ["Sm", 0.6503, 0.6669, 0.6483], ["Si", 0.9808, 0.4812, 0.9312], ["Si", 0.0008, 0.0191, 0.9309], ["O", 0.3286, 0.14, 0.9655], ["O", 0.7591, 0.6191, 0.7449], ["O", 0.6378, 0.8006, 0.7727], ["O", 0.1606, 0.506, 0.8261], ["O", 0.2773, 0.5182, 0.6699], ["O", 0.8471, 0.5253, 0.6629], ["O", 0.5393, 0.8156, 0.6651], ["Si", 0.8793, 0.434, 0.6869], ["O", 0.0031, 0.9951, 0.6186], ["O", 0.36, 0.5579, 0.8632], ["O", 0.2128, 0.6805, 0.7421], ["O", 0.4775, 0.8915, 0.7519], ["O", 0.5875, 0.9399, 0.9227], ["O", 0.8782, 0.6971, 0.9672], ["Si", 0.6812, 0.4081, 0.9311], ["O", 0.5218, 0.4942, 0.7764], ["O", 0.7429, 0.9344, 0.8205], ["O", 0.3466, 0.1612, 0.6204], ["O", 0.9874, 0.48, 0.9653], ["Si", 0.408, 0.9998, 0.6894], ["O", 0.8505, 0.1696, 0.6221], ["Si", 0.6761, 0.7803, 0.8051], ["O", 0.1876, 0.0362, 0.8157], ["Si", 0.7206, 0.9858, 0.9438], ["O", 0.1303, 0.1523, 0.914], ["O", 0.8103, 0.377, 0.9199], ["O", 0.5868, 0.5363, 0.8722], ["Si", 0.8375, 0.5005, 0.6294], ["O", 0.8008, 0.0268, 0.6729], ["O", 0.0052, 0.5681, 0.8579], ["Si", 0.5219, 0.3636, 0.878], ["Si", 0.3234, 0.9944, 0.9514], ["O", 0.3344, 0.8658, 0.6668], ["O", 0.9847, 0.0767, 0.7331], ["O", 0.9813, 0.5015, 0.6182], ["Si", 0.6749, 0.5058, 0.7176], ["O", 0.0354, 0.824, 0.7341], ["O", 0.671, 0.878, 0.7178], ["O", 0.9087, 0.8126, 0.6617], ["O", 0.3436, 0.6953, 0.6211], ["Si", 0.1494, 0.1667, 0.8129], ["Si", 0.3247, 0.4781, 0.9517], ["Si", 0.8856, 0.1835, 0.656], ["O", 0.1823, 0.3425, 0.9664], ["Si", 0.2138, 0.3707, 0.6533], ["O", 0.3448, 0.2826, 0.8775], ["Si", 0.8476, 0.1042, 0.8137], ["Si", 0.6968, 0.5613, 0.778], ["O", 0.4011, 0.2116, 0.7725], ["Sm", 0.8832, 0.3096, 0.8744], ["O", 0.7872, 0.1297, 0.9647], ["O", 0.7465, 0.5792, 0.9235], ["O", 0.0189, 0.6498, 0.9233], ["O", 0.9992, 0.1317, 0.8283], ["O", 0.2687, 0.3288, 0.8239]]}, "definitions": "The barrier for holes is the channel's valence edge less the insulator's, and that for electrons is the insulator's conduction edge less the channel's. By our own rule, the glass's valence edge passes over one filled level for every 20 anions, which in oxides usually puts it 0.2 to 0.7 eV under the highest, and with nitrogen can put it further. Its conduction edge passes over up to as many empty levels that are spread over fewer than ten atoms.", "run_times": ["r²SCAN and HSE06 on the channel's crystal in our DFT code (8 atoms): 8 s on 16 vCPUs (Intel Xeon).", "melt, quench and vibrations of the glass with PET-MAD, 6 runs (116 atoms): 2,537 to 2,732 s each on 4 vCPUs (AMD EPYC).", "r²SCAN relaxation of the glass in our DFT code, 6 runs (116 atoms): 136 to 487 s each on 16 vCPUs (AMD EPYC, Intel Xeon).", "levels of the glass in our DFT code, once with HSE06 and twice with dielectric-dependent PBE0, 6 runs (116 atoms): 236 to 790 s each on 16 vCPUs (AMD EPYC, Intel Xeon).", "melt and quench of the insulator on the channel with PET-MAD, 10 runs (296 atoms): 778 to 2,028 s each on 16 vCPUs (AMD EPYC, Intel Xeon).", "r²SCAN relaxation of the stack in our DFT code, 10 runs (392 atoms): 199 to 335 s each on 16 vCPUs (AMD EPYC, Intel Xeon)."]}